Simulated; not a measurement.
{"formula": "SrZn13", "space_group": "Fm-3c", "property": "plasma frequency and Fermi velocity", "method": {"name": "r²SCAN", "program": "The DFT code and BoltzTraP2 26.3.1", "known_error": "In our tests on 28 metals, its plasma frequencies missed the measured ones by 13% in the median and were mostly too high, most of all in the magnets Fe and FeSn, at 1.7 and 2.6 times the measured."}, "notes": ["BoltzTraP2 interpolated the bands from 120 irreducible k-points. The sums over the Fermi surface are at 300 K, without spin–orbit coupling. The plasma frequency is Drude's, unscreened. All electrons are taken to have one mean free path λ, which isn't calculated. Correlations that make electrons heavier are left out."], "values": {"plasma_frequency_eV": 3.62, "rms_fermi_velocity_1e5_m_per_s": 7.06, "resistivity_times_mean_free_path_1e-16_ohm_m2": 29.3}, "structure": {"cell": {"a": 12.094}, "sites": [["Sr", "8a", 0.25, 0.25, 0.25], ["Zn", "8b", 0, 0, 0], ["Zn", "96i", 0, 0.1198, 0.1791]], "relaxed_in": "r²SCAN", "starting_structure": "a measured one from the Crystallography Open Database"}, "ground_state": {"method": "r²SCAN", "program": "dft", "energy_above_hull_meV_per_atom": 2, "magnetic_order": "none"}, "notes_on_the_results": {"notes": ["On their own k-mesh, these sums have 0.16 states per eV and atom at the Fermi level."]}, "run_times": {"this_property": ["r²SCAN single point with band energies, 7 runs (28 atoms, 5×5×5 k-mesh): from 12 s (bands at 16 k-points) to 81 s (bands at 320 k-points) on 16 vCPUs, summing to 5.0 min.", "BoltzTraP2, band interpolation and Boltzmann transport, 4 runs (28 atoms, 6 bands): from 6 s (29 irreducible k-points) to 10 s (120 irreducible k-points) on 4 vCPUs (Intel Xeon), summing to 29 s.", "Together these used 81 vCPU-minutes."]}}